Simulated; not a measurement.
{"formula": "NdPt2", "space_group": "Fd-3m", "property": "relaxed structure and ground state", "method": {"name": "LAK", "program": "VASP 6.6.1", "in_general": "The crystal is relaxed with density functional theory in VASP, a plane-wave PAW code, using LAK, a meta-GGA functional, with spin. DFT starts from a learned potential's guess (PET-MAD or PET-OMat) where that lies near the starting structure, and from the starting structure too where the guess goes far. A few collinear magnetic orders are tried wherever a moment survives, and the relaxation keeps the starting symmetry unless such an order lowers it. All this is at 0 K, for perfectly ordered crystals, without zero-point energy, spin–orbit coupling, a Hubbard U or long-range dispersion forces. VASP gives the energies, forces and stresses, and our own optimiser moves the atoms and the cell, with the stress corrected for the finite cutoff.", "caveats": ["Holding 4f in the core can leave false steps in formation energy against La and Lu, which keep it in the valence. We haven't measured them in LAK. A frozen 4f shell overstates the lanthanides' contraction. In our r²SCAN tests against measured cells, insulators' volumes were typically 2% too large with Pr or Nd and 1 to 2% too small with Dy to Tm, against 0.5% too large with Y, La or Lu.", "Our PAW files hold the 4f electrons of Nd in the core, as those of a trivalent ion, so its 4f moments and levels are left out unless a method treats that shell by name."]}, "notes": ["Nd is calculated as trivalent, with its 4f electrons held in the core, so their moment and levels are left out.", "Holding 4f in the core can leave false steps in formation energy against La and Lu, which keep it in the valence. We haven't measured them in LAK. A frozen 4f shell overstates the lanthanides' contraction. In our r²SCAN tests against measured cells, insulators' volumes were typically 2% too large with Pr or Nd and 1 to 2% too small with Dy to Tm, against 0.5% too large with Y, La or Lu."], "structure": {"origin_choice": 2, "cell": {"a": 7.865}, "sites": [["Nd", "8a", 0.125, 0.125, 0.125], ["Pt", "16d", 0.5, 0.5, 0.5]], "relaxed_in": "LAK", "starting_structure": "a measured one from the Crystallography Open Database", "before_relaxation": {"space_group": "Fd-3m", "origin_choice": 2, "cell": {"a": 7.694}, "sites": [["Nd", "8a", 0.125, 0.125, 0.125], ["Pt", "16d", 0.5, 0.5, 0.5]]}}, "values": {"volume_Å3_per_atom": 20.27, "density_g_per_cm3": 14.59, "formation_energy_eV_per_atom": -1.087, "band_gap_eV": 0.0, "magnetic_order_without_4f_moments": "none"}, "measured": ["Measured at an unlisted temperature: a = 7.694 Å (Compton and Matthias, Acta Crystallographica 12, 651, 1959; COD 2310887). The relaxed volume is 6.8% larger."], "notes_on_the_results": {"notes": ["Relaxed NdPt₂: space group Fd-3m, 6 atoms in the primitive cell, 20.27 Å³ per atom, 14.59 g/cm³", "Neighbours: Nd has 12 Pt at 3.26 Å and 4 Nd at 3.41 Å. Pt has 6 Pt at 2.78 Å and 6 Nd at 3.26 Å [icosahedron].", "Formation energy: −1.087 eV per atom, from double hcp Nd (space group P6_3/mmc, with weak antiferromagnetic 5d moments in LAK) and fcc Pt (space group Fm-3m, ferromagnetic in LAK, unlike the real metal).", "Magnetism: no moments. No lower state came from starting with parallel spins. Nd's 4f moment is left out, since its 4f electrons are held in the core.", "Band gap (LAK): none, so it is a metal. Its electrons could fill whole bands, but these overlap the next by at least 0.79 eV. The density of states at the Fermi level, averaged over about 0.1 eV, is 0.27 per eV per atom."]}, "run_times": {"this_calculation": ["The learned potential PET-OMat, first guess at the structure, which DFT may not use (6 atoms): 8 s on 4 vCPUs (Intel Xeon).", "VASP, LAK single point, 4 runs (6 atoms): from 42 s (6×6×6 k-mesh, light settings) to 92 s (7×7×7 k-mesh) on 4 vCPUs, summing to 4.6 min.", "The learned potential PET-OMat, finite-difference Hessian to precondition DFT's relaxation (6 atoms): 12 s on 4 vCPUs (AMD EPYC).", "VASP, LAK relaxation (6 atoms, 6×6×6 k-mesh, 3 steps): 4.3 min on 4 vCPUs (AMD EPYC).", "VASP, LAK single point with band energies (6 atoms, 7×7×7 k-mesh, bands at 231 k-points): 12 min on 4 vCPUs (AMD EPYC).", "Together these used 86 vCPU-minutes."]}}